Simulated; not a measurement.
{"formula": "MgZn2O3", "space_group": "Imm2", "property": "point defect", "of": {"defect": "N on O's site", "site": ["O", "4d", 0, 0.1656, 0.7481]}, "method": {"name": "HSE06 supercell at one k-point, with the atoms held where r²SCAN left them after a search in PBEsol, and corrected for its size", "program": "VASP 6.6.1, with our DFT code for the band gap and the permittivities, and pydefect 0.10.1 for the correction"}, "notes": ["Charges from +1 to −1 were calculated, in a supercell of 54 atoms whose images lie 9.6 Å apart. There, at one mean-value k-point, away from Γ, VASP relaxed eleven defect structures with PBEsol, and then, with r²SCAN, the best at each charge that the defect held. A relaxation stops, often at its first step in the second functional, once it is predicted to gain under 4 meV more in the first or 8 meV in the second, and that gain is counted. One that runs out of steps may have up to 50 meV left. The size correction (after Kumagai and Oba) uses a static permittivity of 7.5 to 7.8 by axis. Of two sites it is on the one that is lowest at a charge of −1, by 0.43 eV in PBEsol. Its other charges were started only there, and on another site its levels may differ.", "Each charge's spin was chosen at a k-point that splits degenerate levels, and in PBEsol unless another came close there, so a higher one may be the true one. Only the nearest neighbours are listed, so longer bonds may be left out.", "The remaining notes are on the crystal's structure and ground state.", "The gap of an oxide of Zn, Cd, In or tetravalent Sn in r²SCAN is often half the real one."], "caution": "Some of these results are doubtful; see the notes after them.", "structure": {"cell": {"a": 3.231, "b": 9.662, "c": 4.536}, "sites": [["Mg", "2a", 0, 0, 0], ["Zn", "4d", 0, 0.3333, 0.9961], ["O", "2b", 0, 0.5, 0.7443], ["O", "4d", 0, 0.1656, 0.7481]], "relaxed_in": "r²SCAN", "starting_structure": "a calculated one from the Alexandria database"}, "values": {"host_band_gap_eV": 3.21, "stable_charges": [1, 0, -1], "transition_levels": [{"charges": "+1/0", "above_valence_band_eV": 0.38, "below_conduction_band_eV": 2.82}, {"charges": "0/-1", "above_valence_band_eV": 2.03, "below_conduction_band_eV": 1.18}]}, "ground_state": {"method": "r²SCAN", "program": "our DFT code", "energy_above_hull_meV_per_atom": 47, "magnetic_order": "none"}, "notes_on_the_results": {"notes": ["VASP then ran HSE06 on three of the defect's structures and on the perfect cell, with the atoms held. Those are the states that were stable in r²SCAN or might become so, and the hybrid hasn't tested any other charge. The valence-band top is the perfect cell's highest level, moved by r²SCAN's step from its k-point to the true top, and the gap of 3.2 eV is HSE06's by our DFT code.", "As the Fermi level rises through the gap, the defect's charge goes from +1 to 0, then −1. (+1/0) lies 0.38 eV above the valence-band top and 2.82 eV below the conduction-band bottom. (0/−1) lies 2.03 eV above the valence-band top and 1.18 eV below the conduction-band bottom.", "Counting from the valence-band top, the study from r²SCAN's energies, in the same gap, has (+1/0) at 0.80 eV; (0/−1) at 2.14 eV.", "At a charge of −1, it has 3 Zn at 1.90 Å and 1 Mg at 1.96 Å, where O had 1 Mg at 1.97 Å and 3 Zn at 1.98 Å. At a charge of 0, with one unpaired electron and 69% of the atoms' spin on one N, it has 3 Zn at 1.95 Å and 1 Mg at 2.10 Å, where O had 1 Mg at 1.97 Å and 3 Zn at 1.98 Å. At a charge of +1, with two unpaired electrons and 55% of the atoms' spin on one N, it has 3 Zn at 1.96 to 2.00 Å and 1 Mg at 2.16 Å, where O had 1 Mg at 1.97 Å and 3 Zn at 1.98 Å.", "At a charge of +1, HSE06 leaves a force of 0.8 eV/Å, net of any in the perfect cell, on an atom, so that state might gain up to some tenths of an eV by relaxing.", "HSE06 often makes so wide a gap too narrow, by a few tenths of an eV or, in the widest, by over 2 eV, so levels may lie further from one edge or both than is given, and one just inside the true gap may be missed."], "on_the_method": {"known_error": "Only two deep acceptors' levels were checked, which were 0.06 and 0.13 eV deeper than measured."}}, "run_times": {"this_property": ["Our DFT code, r²SCAN single point (6 atoms, 128 k-points): 6 s on 4 vCPUs (AMD EPYC).", "Our DFT code, HSE06 single point with band energies (6 atoms, 135 k-points, bands at 1 k-point): 20 s on 16 vCPUs (AMD EPYC).", "Our DFT code, r²SCAN single point with band energies (6 atoms, 243 k-points, bands at 4 k-points): 9 s on 4 vCPUs (AMD EPYC).", "Our DFT code, r²SCAN DFPT Γ-point phonons, permittivity and Born charges with their ground state (6 atoms, 192 k-points, further k-points of its own for the field's response): 48 s on 4 vCPUs (Intel Xeon 6975P-C).", "pydefect, finite-size charge corrections, 13 runs: 2 to 3 s each on 4 vCPUs, summing to 32 s.", "Its runs, timed or not, include those on the perfect crystal, and the semilocal search for the defect's structures."]}}